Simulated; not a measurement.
{"formula": "EuCo8P5", "space_group": "Pmmn", "property": "relaxed structure and formation energy", "method": {"name": "r²SCAN", "program": "dft", "known_error": "On magnetic metals in our tests, it missed measured formation enthalpies by 0.08 eV per atom and volumes by 2% on average. Its competing phases and elements may have used any of our builds. Put on one zero, their energies agreed within 0.13 meV per atom in nine of ten, but about one magnetic run in fifty ended in another state."}, "notes": ["A learned potential took the relaxation's first steps, and DFT finished it. No distortion of lower symmetry was looked for, except any that an order of spins or orbitals brings, so the crystal may be unstable against one.", "The hull is built from a list of measured and predicted phases of these elements, in the same method. Most of those were relaxed by a learned potential and then loosely by DFT, which in a few left the potential's cell as it was.", "In our tests the cohesive energies of 22 transition metals missed by 0.4 eV per atom on average, and a compound carries its elements' errors in proportion.", "The states at the Fermi level are averaged over about 0.1 eV.", "A label such as Co1 counts that element's sites, in the structure's order.", "Our list of phases has no other structure of this formula, so none was compared.", "r²SCAN can give a metal moments that are too large, or that the real one lacks, and can choose the wrong order."], "caution": "Some of these results are doubtful; see the notes after them.", "structure": {"origin_choice": 2, "cell": {"a": 3.541, "b": 10.408, "c": 9.163}, "sites": [["Eu", "2a", 0.25, 0.25, 0.1751], ["Co", "2a", 0.25, 0.25, 0.844], ["Co", "2b", 0.25, 0.75, 0.5418], ["Co", "4e", 0.25, 0.0073, 0.8892], ["Co", "4e", 0.25, 0.0803, 0.482], ["Co", "4e", 0.25, 0.6026, 0.3023], ["P", "2a", 0.25, 0.25, 0.6108], ["P", "4e", 0.25, 0.563, 0.6626], ["P", "4e", 0.25, 0.6314, 0.0637]], "relaxed_in": "r²SCAN", "before_relaxation": {"source": "a calculated one from the Materials Project", "space_group": "Pmmn", "origin_choice": 2, "cell": {"a": 3.54, "b": 10.416, "c": 9.169}, "sites": [["Eu", "2a", 0.25, 0.25, 0.1751], ["Co", "2a", 0.25, 0.25, 0.8442], ["Co", "2b", 0.25, 0.75, 0.5419], ["Co", "4e", 0.25, 0.0072, 0.8893], ["Co", "4e", 0.25, 0.0804, 0.4818], ["Co", "4e", 0.25, 0.6028, 0.3023], ["P", "2a", 0.25, 0.25, 0.6107], ["P", "4e", 0.25, 0.5626, 0.6624], ["P", "4e", 0.25, 0.6314, 0.0639]]}}, "values": {"formation_energy_eV_per_atom": -0.614, "energy_above_hull_meV_per_atom": 4, "cohesive_energy_eV_per_atom": 4.68, "band_gap_eV": 0.0, "states_at_fermi_level_per_eV_per_atom": 0.36, "unenhanced_sommerfeld_coefficient_mJ_per_K2_per_mol_of_atoms": 0.86, "density_g_per_cm3": 7.65, "volume_Å3_per_atom": 12.06, "magnetic_order": "ferromagnetic", "kind_of_order_is_decided_in_this_method": false, "net_moment_μB_per_formula_unit": 11.65, "dimensions_of_bonding": 3, "is_polar": false, "nearest_neighbours_Å": {"Co–P": 2.12, "Eu–P": 3.02}, "neighbours": {"Eu": "8 P (4 at 3.02 and 4 at 3.07 Å), 9 Co at 3.03 to 3.32 Å and 2 Eu at 3.54 Å [distorted EuP₈ cube]", "Co1": "5 P (1 at 2.14 and 4 at 2.32 Å), 6 Co (2 at 2.56 and 4 at 2.70 Å) and 1 Eu at 3.03 Å", "Co2": "4 P (2 at 2.24 and 2 at 2.26 Å), 6 Co (4 at 2.51 and 2 at 2.68 Å) and 2 Eu at 3.14 Å [CoP₄ tetrahedron, angles 103 to 121°]", "Co3": "4 P (1 at 2.15, 1 at 2.20 and 2 at 2.23 Å), 5 Co (1 at 2.56, 2 at 2.68 and 2 at 2.70 Å) and 2 Eu at 3.26 Å [CoP₄ tetrahedron, angles 104 to 119°]", "Co4": "4 P (1 at 2.12, 2 at 2.22 and 1 at 2.23 Å), 7 Co at 2.46 to 2.66 Å and 1 Eu at 3.32 Å [CoP₄ tetrahedron, angles 98 to 114°]", "Co5": "5 P (1 at 2.21, 2 at 2.47 and 2 at 2.49 Å) and 8 Co at 2.52 to 2.70 Å", "P1": "9 Co at 2.12 to 2.47 Å", "P2": "7 Co at 2.20 to 2.49 Å and 2 Eu at 3.02 Å", "P3": "6 Co at 2.15 to 2.32 Å, 1 P at 2.47 Å and 2 Eu at 3.07 Å"}, "lowest_mixture_of_other_formulas": [{"formula": "Co2P", "space_group": "Fm-3m", "share_of_atoms": 0.643, "formation_energy_eV_per_atom": -0.455, "structure_is_by_analogy": true}, {"formula": "EuCo2P2", "space_group": "I4/mmm", "share_of_atoms": 0.357, "formation_energy_eV_per_atom": -0.911, "structure_is_from": "the Materials Project"}], "energy_above_that_mixture_meV_per_atom": 4}, "notes_on_the_results": {"notes": ["Through its 8 P, Eu shares faces with 2 Eu and 1 Co, edges with 14 Co, and corners with 20 Co. Through its 4 to 5 P, each Co shares a face with 0 to 1 Eu, edges with 1 to 3 Eu and 5 to 11 Co, and corners with 0 to 4 Eu and 11 to 16 Co (Co–P–Co 102 to 147°).", "The formation energy is relative to distorted bcc Eu (antiferromagnetic in r²SCAN), ferromagnetic fcc Co (lower in r²SCAN than its usual form) and black P (measured enthalpies usually start from red P or else from white P, which lies higher).", "The Co₂P in the mixture lies 50 meV per atom below a measured form, which is in space group Pnma (COD 9009202).", "The relaxed crystal is itself among the listed phases, one from the Materials Project, and the Materials Project or the COD lists a sample in its space group.", "r²SCAN puts Eu's filled 4f levels too high, which narrows the gap of a compound of divalent Eu or closes it, and its volume can be 5% too small. It also binds trivalent Eu too weakly, by about 0.6 eV for each Eu atom beyond its usual error, in our test against measurement. r²SCAN puts the magnetic metals Cr, Fe and Co too low in energy beside many of their compounds, so one that has been made can seem unstable, most of all where that element is among its competing phases. In our tests, the formation energies of CoSb, Co₂P, Zr₂Co, HfCo₂, FeGe, FeSi and Cr₃Si lay about 0.1 to 0.2 eV per atom above measured ones, but those of Pt's alloys with Cr or Fe (CrPt₃, FePt, FePt₃ and Fe₃Pt) lay about as far below.", "The magnetic order is undecided, since the lowest states are too close to rank with confidence."]}, "run_times": {"relaxation_and_ground_state": ["The learned potential PET-OMat, first guess at the structure, which DFT may not use (28 atoms): 9 s on 4 vCPUs (AMD EPYC).", "r²SCAN single point (28 atoms, 32 k-points, spin-polarised): 1.9 min on 4 vCPUs (Intel Xeon).", "r²SCAN single point, 51 runs (spin-polarised): from 18 s (28 atoms, 144 k-points, light settings) to 3.5 min (56 atoms, 72 k-points, light settings) on 16 vCPUs, summing to 45 min.", "r²SCAN relaxation, 2 runs (spin-polarised, 6 steps): 44 s (28 atoms, 108 k-points) and 76 s (56 atoms, 54 k-points) on 16 vCPUs (AMD EPYC).", "r²SCAN single point with band energies (28 atoms, 264 k-points, bands at 156 k-points, spin-polarised): 2.8 min on 16 vCPUs (Intel Xeon).", "Together these used 14 vCPU-hours."]}}